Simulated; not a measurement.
{"formula": "Ba4SeS3", "space_group": "P2/m", "property": "lattice thermal conductivity", "of": {"temperature_K": 600}, "method": {"name": "the phonons' Boltzmann equation with three-phonon, four-phonon and isotope scattering, and wave-like tunnelling between branches, on forces from r²SCAN+rVV10", "program": "The DFT code, phono3py 4.13 and FourPhonon 1.3, with our own scripts for the force constants", "known_error": "In our test of r²SCAN near 300 K on 7 crystals with such strongly damped phonons, it was typically a factor of 1.4 from the measured value, and mostly too low."}, "notes": ["Se and S are ordered here on sites with like surroundings, over which a real sample may mix them at random. The conductivity is the ordered model's. Scattering by disorder is left out, so the disordered alloy's may be several times lower, above all where it mixes unlike masses.", "The conductivity is a mean over directions, for the perfect lattice as it is at 0 K, whether or not that survives to this temperature.", "The force constants were fitted to the forces in 178 randomly displaced supercells, with Born charges found by perturbation theory with r²SCAN.", "The strongest bonds set the cubic forces' share, which says little of a loosely held atom.", "The carriers' medians are weighted by the heat that each mode carries, and that of the free path needn't be the product of the other two. These medians follow whichever modes still carry the heat, so more scattering can raise them.", "Branches are counted from the lowest at each wavevector.", "The phonons' mesh has 1,377 wavevectors, and a listed mode's share of the heat is that of all its equivalent wavevectors together. The modes nearest Γ also stand for the longer waves that the mesh misses, so their shares, and those of the lowest frequencies, depend on the mesh.", "Tunnelling between branches is in the conductivity, and is left out of the shares of the heat and of the medians.", "An element's sites are numbered in the order in which the structure lists them.", "Wavevectors q are in the reciprocal axes of the conventional cell.", "The remaining notes are on the crystal's structure and ground state.", "The gap in r²SCAN+rVV10 is typically 20 to 30% too narrow, by our tests."], "caution": "Some of these results are doubtful; see the notes after them.", "values": {"conductivity_W_per_m_K": 1.9, "conductivity_by_axis_W_per_m_K": {"a": 1.8, "b": 1.9, "c": 2.1}, "isotopically_pure_conductivity_W_per_m_K": 1.9, "conductivity_in_100_nm_grains_W_per_m_K": 1.4, "conductivity_by_axis_within_one_100_nm_grain_W_per_m_K": {"a": 1.3, "b": 1.4, "c": 1.6}, "frequency_below_which_heat_is_carried_in_100_nm_grains_cm-1": {"50%": 54, "90%": 106}, "percent_of_heat_by_the_lowest_three_branches_in_100_nm_grains": 61, "lattice_thermal_diffusivity_mm2_per_s": 1.5, "isochoric_heat_capacity_MJ_per_m3_K": 1.24, "heat_carriers": {"median_free_path_nm": 16, "median_speed_km_per_s": 2.1, "median_lifetime_ps": 6.8, "percent_of_heat_capacity_that_carries_half_the_heat": 1.5}, "frequency_below_which_heat_is_carried_cm-1": {"50%": 44, "90%": 100}, "percent_of_heat_by_frequency_cm-1": {"0 to 20": 19, "20 to 40": 27, "40 to 60": 22, "60 to 80": 14, "80 to 100": 8, "100 to 120": 7, "over 120": 4}, "percent_of_heat_by_branch": {"1": 20, "2": 25, "3": 26, "4": 5, "5": 3, "6": 2, "7 to 24": 19}, "modes_that_carry_the_most_heat": [{"branch": 3, "at": "q = (0, 0, 1/9)", "equivalent_wavevectors": 2, "frequency_cm-1": 22, "speed_km_per_s": 4.6, "lifetime_ps": 74, "percent_of_heat": 3.9}, {"branch": 3, "at": "q = (0, 1/17, 0)", "equivalent_wavevectors": 2, "frequency_cm-1": 17, "speed_km_per_s": 3.7, "lifetime_ps": 84, "percent_of_heat": 2.7}, {"branch": 3, "at": "q = (1/9, 0, 0)", "equivalent_wavevectors": 2, "frequency_cm-1": 18, "speed_km_per_s": 3.8, "lifetime_ps": 72, "percent_of_heat": 2.6}, {"branch": 3, "at": "q = (1/9, 1/17, 0)", "equivalent_wavevectors": 4, "frequency_cm-1": 25, "speed_km_per_s": 3.7, "lifetime_ps": 45, "percent_of_heat": 2.6}, {"branch": 2, "at": "q = (0, 1/17, 1/9)", "equivalent_wavevectors": 4, "frequency_cm-1": 16, "speed_km_per_s": 2.4, "lifetime_ps": 97, "percent_of_heat": 2.2}, {"branch": 2, "at": "q = (1/9, 1/17, −1/9)", "equivalent_wavevectors": 4, "frequency_cm-1": 19, "speed_km_per_s": 2.3, "lifetime_ps": 84, "percent_of_heat": 1.7}, {"branch": 2, "at": "q = (1/9, 1/17, 1/9)", "equivalent_wavevectors": 4, "frequency_cm-1": 20, "speed_km_per_s": 2.3, "lifetime_ps": 80, "percent_of_heat": 1.6}, {"branch": 2, "at": "q = (1/9, 0, 1/9)", "equivalent_wavevectors": 2, "frequency_cm-1": 16, "speed_km_per_s": 2.4, "lifetime_ps": 97, "percent_of_heat": 1.2}], "heat_capacity_weighted_anharmonic_linewidth_percent_of_frequency": 5.4, "cubic_forces_at_classical_thermal_displacements_percent_of_harmonic": 27, "four_phonon_percent_of_heat_carrying_phonons_scattering": 11, "tunnelling_percent_of_conductivity": 9}, "structure": {"cell": {"a": 7.65, "b": 4.412, "c": 7.815, "beta": 90.03}, "sites": [["Ba", "2m", 0.3375, 0, 0.2501], ["Ba", "2n", 0.1704, 0.5, 0.7427], ["Se", "1a", 0, 0, 0], ["S", "1c", 0, 0, 0.5], ["S", "1e", 0.5, 0.5, 0], ["S", "1h", 0.5, 0.5, 0.5]], "relaxed_in": "r²SCAN+rVV10", "starting_structure": "a calculated one from the Open Quantum Materials Database"}, "ground_state": {"method": "r²SCAN+rVV10", "program": "dft", "energy_above_hull_meV_per_atom": 71, "magnetic_order": "none"}, "notes_on_the_results": {"notes": ["The conductivity would be 12% higher without four-phonon scattering, and 1% lower in the relaxation-time approximation.", "Our own correction for the longest sound waves, which phono3py's mesh samples poorly, gives 9% of the conductivity.", "The grains' walls are taken to scatter every phonon. The conductivity in grains includes 0.16 W/(m K) of tunnelling, which was calculated again with the walls' scattering added to the modes' widths. The values by axis within one grain include tunnelling.", "Tunnelling isn't calculated again for the mean values without four-phonon scattering and with one isotope of each element, but is held at 0.16 W/(m K).", "By the fitted force constants, the lowest optical mode at Γ is 54 cm⁻¹, moving the atoms mostly along b, with 72% of its kinetic energy on Ba (43% on Ba1 and 29% on Ba2), 15% on Se and 13% on S; and the lowest mode of the waves that double the cell, at q = (1/2, 0, 0), is 36 cm⁻¹, moving the atoms mostly along b, with 68% of its kinetic energy on Ba (66% on Ba2) and 24% on Se. Under 40 cm⁻¹ the fit can be off by tens of cm⁻¹, and can hide a weak instability. A mode can be low because its atoms are heavy, so these shares needn't show which atom is held most loosely.", "At 600 K its phonons are strongly damped. Heat then also shifts their frequencies, which is left out, and can change the value by a third or more.", "A separate calculation of its harmonic spectrum, by frozen waves, found no imaginary mode at its own wavevectors.", "The remaining notes are on the crystal's structure and ground state.", "Another structure of this formula, one from Alexandria in space group Cmmm, lies 66 meV per atom below the crystal."]}, "run_times": {"this_property": ["Drawing of randomly displaced supercells: 1 s on 4 vCPUs (Intel Xeon).", "r²SCAN+rVV10 single point, 144 runs: from 4 s (40 atoms, 4 k-points) to 31 s (40 atoms, 8 k-points) on 16 vCPUs, summing to 31 min.", "r²SCAN+rVV10 single point, 38 runs: from 16 s (24 atoms, 2×2×2 k-mesh) to 36 s (32 atoms, 4 k-points) on 4 vCPUs (Intel Xeon), summing to 16 min.", "r²SCAN DFPT permittivity and Born charges with their ground state (8 atoms, 54 k-points, further k-points of its own for the field's response): 40 s on 16 vCPUs (Intel Xeon).", "phono3py and FourPhonon, phonon Boltzmann transport with three-phonon scattering and randomly sampled four-phonon processes, after a fit of force constants to given forces (8 atoms, 1,377 three-phonon q-points): 5.7 min on 16 vCPUs (Intel Xeon).", "Together these used 11 vCPU-hours."]}}